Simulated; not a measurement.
{"material": "Fm-3m Ir(111) on P6₃/mmc C(0001)", "family": "joints between two conductors", "design": {"substrate": "C P6_3/mmc", "film": "Ir", "fit": 1}, "method": "One abrupt interface between two stoichiometric slabs in vacuum, at 0 K, with the film strained to the substrate. Indices are on the axes of each space group's standard setting. Each crystal was relaxed beforehand in r²SCAN+rVV10 in VASP. The learned potential PET-MAD ranked its faces and endings, and with D3 chose the arrangement, and but for magnetic metals and some other magnets set the film's thinning and inner displacements and each slab's far face, which DFT holds as they are. r²SCAN+rVV10 in our DFT code (PAW, 480 eV, dipole correction) relaxed up to 6 Å on each side of the interface, and the same atoms of each slab alone, for up to three pairs of endings. The values are those of the pair with the highest work of separation less the cost of its two cuts, which is the potential's less what the bare slabs gain in DFT.", "check_against_measurements": {"summary": "The works were compared with published values for 30 pairs. The 6 pairs of solid elements, whose values rest on estimated surface energies, were 0.27 J/m² off (root mean square), but the 24 of a metal on a carbide, nitride or boride, mostly measured as liquid drops and then raised by 28% (the median by which the solid metals' calculated surface energies exceed their liquids' measured surface tensions), were 1.3 J/m² too high on average, and their differences hardly beat predicting none (1.15 against 1.26 J/m²). The work functions of 41 faces, nearly all of elements, were 0.31 eV off, and 0.11 eV too low on average. Works between other compounds, and the distance, are unchecked. About a fifth of the library was added after this comparison: most of its magnets, ordered alloys and semimetals, every crystal of over 24 atoms, and those with Pr, Nd or a noble gas.", "properties": {"work of separation": {"bar": "missed, with an error in a change of 1.18 J/m², against a bar of 0.45 and 1.44 for predicting no change", "least_change_taken_as_resolved": "1.45 J/m²"}, "contact potential": {"bar": "missed, with an error in a change of 0.41 eV, against a bar of 0.30 and 0.82 for predicting no change", "least_change_taken_as_resolved": "0.45 eV"}}}, "warnings": ["Nothing tests how far the two crystals would react in time, or whether this interface could be grown. Other faces, endings or oxygen contents can give very different values."], "caution": "Some of these results are doubtful; see the notes after them.", "substrate": {"formula": "C", "space_group": "P6_3/mmc", "lattice_lengths_A": [2.456, 2.456, 6.64], "face": "(0001)", "cells_in_the_ending": 1, "outer_planes_before_relaxing": "C₂, C₂ at 3.3 Å", "bare_work_function_eV": 4.29}, "film": {"formula": "Ir", "space_group": "Fm-3m", "lattice_lengths_A": [3.833, 3.833, 3.833], "face": "(111)", "cells_in_the_ending": 1, "outer_planes_before_relaxing": "Ir, Ir at 2.2 Å", "note": "The lattice lengths are the unstrained crystal's, and the bare levels the strained film's.", "bare_work_function_eV": 5.56}, "fit": "7 cells of Ir(111) on 9 of C(0001), with [3-1-2] along [11-20], in 47.0 Å² and 114 atoms; the film is strained by +2.8% and +2.8% in the plane and −1.2% along its normal", "values": {"work_of_separation_J_per_m2": 0.56, "shortest_distance_across_A": 3.41, "contact_potential_eV": 1.27}, "standard_errors": {"contact_potential_eV": 0.14}, "definitions": {"work_of_separation_J_per_m2": "The energy to part the interface into two relaxed slabs, with the film still strained.", "shortest_distance_across_A": "The shortest distance between an atom of the substrate and one of the film.", "contact_potential_eV": "The film's work function less the substrate's, on the bare faces that join.", "standard_errors": "Rough allowances for tied endings, a field in a slab, charge in r²SCAN's bands or a semimetal's gap on the k-mesh. They aren't statistical, and leave out the method's own error."}, "search": ["the learned potential PET-MAD, with D3's dispersion, relaxed 32 placings, and has a work of separation of 0.48 J/m² for this one", "C ends, before relaxing and in one cell of its face, in C₂, C₂ at 3.3 Å"], "other_endings": [], "bonding": "shortest distance across 3.41 Å (Ir–C, the film's atom first); contacts within 1.17 times their covalent radii and 0.7 Å of both atoms' shortest: none", "structure": {"cell_A": [[7.368, 0.0, 0.0], [-3.684, 6.381, 0.0], [0.0, 0.0, 38.4]], "symbols": "C C C C C C C C C C C C C C C C C C C C C C C C C C C C C C C C C C C C C C C C C C C C C C C C C C C C C C C C C C C C C C C C C C C C C C C C Ir Ir Ir Ir Ir Ir Ir Ir Ir Ir Ir Ir Ir Ir Ir Ir Ir Ir Ir Ir Ir Ir Ir Ir Ir Ir Ir Ir Ir Ir Ir Ir Ir Ir Ir Ir Ir Ir Ir Ir Ir Ir", "substrate_atoms": 72, "positions_from_the_learned_potential_A": [[3.66, 6.38, 6.9], [-0.02, 1.41, 6.9], [3.68, 6.38, 10.4], [1.22, 0.71, 10.4], [0.03, 0.01, 13.88], [0.03, 1.43, 13.88], [0.05, 0.01, 17.36], [1.28, 0.71, 17.36], [6.12, 2.12, 6.9], [-1.25, 3.54, 6.9], [6.13, 2.12, 10.4], [-0.01, 2.83, 10.4], [-1.19, 2.14, 13.88], [-1.19, 3.55, 13.88], [-1.17, 2.13, 17.35], [0.05, 2.84, 17.35], [4.89, 4.25, 6.9], [-2.48, 5.67, 6.9], [4.91, 4.25, 10.4], [-1.23, 4.96, 10.4], [-2.42, 4.26, 13.88], [-2.42, 5.68, 13.88], [-2.4, 4.26, 17.36], [-1.17, 4.96, 17.36], [-1.25, 6.38, 6.9], [2.44, 1.41, 6.9], [-1.23, 6.38, 10.4], [3.68, 0.71, 10.4], [2.49, 0.01, 13.88], [2.49, 1.43, 13.88], [2.51, 0.0, 17.36], [3.74, 0.71, 17.36], [1.21, 2.12, 6.9], [1.21, 3.54, 6.9], [1.22, 2.12, 10.4], [2.45, 2.83, 10.4], [1.26, 2.14, 13.88], [1.26, 3.55, 13.88], [1.28, 2.13, 17.35], [2.51, 2.84, 17.36], [-0.02, 4.25, 6.9], [-0.02, 5.67, 6.9], [-0.01, 4.25, 10.4], [1.22, 4.96, 10.4], [0.03, 4.26, 13.88], [0.03, 5.68, 13.88], [0.05, 4.26, 17.35], [1.28, 4.97, 17.36], [1.21, 6.38, 6.9], [4.89, 1.41, 6.9], [1.22, 6.38, 10.4], [6.13, 0.71, 10.4], [4.95, 0.01, 13.88], [4.95, 1.43, 13.88], [4.97, 0.0, 17.36], [6.2, 0.71, 17.35], [3.66, 2.12, 6.9], [3.66, 3.54, 6.9], [3.68, 2.12, 10.4], [4.91, 2.83, 10.4], [3.72, 2.14, 13.88], [3.72, 3.55, 13.88], [3.74, 2.13, 17.36], [4.97, 2.84, 17.35], [2.44, 4.25, 6.9], [2.44, 5.67, 6.9], [2.45, 4.25, 10.4], [3.68, 4.96, 10.4], [2.49, 4.26, 13.88], [2.49, 5.68, 13.88], [2.51, 4.26, 17.36], [3.74, 4.97, 17.36], [0.51, 5.92, 31.5], [2.09, 5.61, 29.38], [5.25, 0.75, 27.2], [0.51, 5.92, 24.98], [2.09, 5.61, 22.82], [5.25, 0.75, 20.7], [-2.12, 5.01, 31.5], [-0.54, 4.7, 29.38], [-1.07, 6.22, 27.2], [-2.12, 5.0, 24.98], [-0.54, 4.7, 22.82], [-1.07, 6.22, 20.7], [-0.02, 3.18, 31.5], [1.56, 2.88, 29.38], [1.04, 4.4, 27.2], [-0.01, 3.18, 24.98], [1.57, 2.88, 22.82], [1.04, 4.4, 20.7], [2.62, 4.09, 31.5], [4.2, 3.79, 29.38], [3.67, 5.31, 27.2], [2.62, 4.09, 24.98], [4.2, 3.79, 22.82], [3.67, 5.31, 20.7], [4.72, 2.27, 31.5], [-1.07, 1.97, 29.38], [-1.6, 3.49, 27.2], [4.72, 2.27, 24.98], [-1.07, 1.96, 22.82], [-1.6, 3.48, 20.7], [6.83, 0.45, 31.5], [1.04, 0.15, 29.38], [0.51, 1.66, 27.2], [6.83, 0.45, 24.98], [1.04, 0.14, 22.82], [0.51, 1.66, 20.7], [2.09, 1.36, 31.5], [3.67, 1.06, 29.38], [3.14, 2.57, 27.2], [2.09, 1.36, 24.98], [3.67, 1.05, 22.82], [3.14, 2.57, 20.7]], "relaxed_positions_A": [[3.66, 6.38, 6.9], [-0.02, 1.41, 6.9], [3.68, 6.38, 10.4], [1.22, 0.71, 10.4], [0.04, 0.0, 13.85], [0.04, 1.42, 13.85], [0.05, 0.01, 17.27], [1.27, 0.71, 17.27], [6.12, 2.12, 6.9], [-1.25, 3.54, 6.9], [6.13, 2.12, 10.4], [-0.01, 2.83, 10.4], [-1.19, 2.13, 13.85], [-1.19, 3.55, 13.85], [-1.18, 2.13, 17.25], [0.05, 2.84, 17.26], [4.89, 4.25, 6.9], [-2.48, 5.67, 6.9], [4.91, 4.25, 10.4], [-1.23, 4.96, 10.4], [-2.42, 4.26, 13.85], [-2.42, 5.68, 13.85], [-2.41, 4.26, 17.27], [-1.18, 4.97, 17.27], [-1.25, 6.38, 6.9], [2.44, 1.41, 6.9], [-1.23, 6.38, 10.4], [3.68, 0.71, 10.4], [2.49, 0.0, 13.85], [2.49, 1.42, 13.85], [2.5, 0.0, 17.28], [3.73, 0.71, 17.27], [1.21, 2.12, 6.9], [1.21, 3.54, 6.9], [1.22, 2.12, 10.4], [2.45, 2.83, 10.4], [1.27, 2.13, 13.85], [1.27, 3.55, 13.85], [1.27, 2.13, 17.27], [2.5, 2.84, 17.28], [-0.02, 4.25, 6.9], [-0.02, 5.67, 6.9], [-0.01, 4.25, 10.4], [1.22, 4.96, 10.4], [0.04, 4.26, 13.85], [0.04, 5.68, 13.85], [0.05, 4.26, 17.26], [1.27, 4.97, 17.28], [1.21, 6.38, 6.9], [4.89, 1.41, 6.9], [1.22, 6.38, 10.4], [6.13, 0.71, 10.4], [4.95, 0.0, 13.85], [4.95, 1.42, 13.85], [4.96, 0.01, 17.27], [6.19, 0.71, 17.27], [3.66, 2.12, 6.9], [3.66, 3.54, 6.9], [3.68, 2.12, 10.4], [4.91, 2.83, 10.4], [3.72, 2.13, 13.85], [3.72, 3.55, 13.85], [3.73, 2.13, 17.27], [4.96, 2.84, 17.26], [2.44, 4.25, 6.9], [2.44, 5.67, 6.9], [2.45, 4.25, 10.4], [3.68, 4.96, 10.4], [2.49, 4.26, 13.85], [2.49, 5.68, 13.85], [2.5, 4.26, 17.28], [3.73, 4.97, 17.28], [0.51, 5.91, 31.48], [2.09, 5.61, 29.36], [5.25, 0.75, 27.18], [0.51, 5.92, 24.98], [2.09, 5.61, 22.82], [5.26, 0.74, 20.69], [-2.12, 5.0, 31.48], [-0.54, 4.7, 29.36], [-1.07, 6.22, 27.18], [-2.12, 5.01, 24.98], [-0.54, 4.7, 22.82], [-1.07, 6.22, 20.69], [-0.01, 3.18, 31.48], [1.57, 2.88, 29.36], [1.04, 4.39, 27.18], [-0.01, 3.18, 24.98], [1.56, 2.88, 22.82], [1.04, 4.4, 20.69], [2.62, 4.09, 31.48], [4.2, 3.79, 29.36], [3.67, 5.31, 27.18], [2.62, 4.09, 24.98], [4.19, 3.79, 22.82], [3.67, 5.3, 20.69], [4.72, 2.27, 31.48], [-1.07, 1.96, 29.36], [-1.59, 3.48, 27.18], [4.72, 2.27, 24.98], [-1.07, 1.96, 22.82], [-1.6, 3.48, 20.69], [6.83, 0.44, 31.48], [1.04, 0.14, 29.36], [0.51, 1.66, 27.18], [6.83, 0.45, 24.98], [1.04, 0.14, 22.82], [0.52, 1.66, 20.69], [2.09, 1.36, 31.48], [3.67, 1.05, 29.36], [3.14, 2.57, 27.18], [2.09, 1.36, 24.98], [3.67, 1.05, 22.82], [3.14, 2.57, 20.69]], "largest_force_eV_per_A": 0.028}, "notes_on_the_results": {"warnings": ["C has few states at its Fermi level, which its faces, strain or doping can therefore move, and it's calculated without spin–orbit coupling. On this k-mesh its slab shows a gap of 0.28 eV, within which that level is unsure, and the standard errors allow half of it."]}, "run_times": ["structure search with the learned potential PET-MAD and D3 (114 atoms): 358 s on 16 vCPUs (Intel Xeon).", "r²SCAN+rVV10 relaxation of a slab in our DFT code, 3 runs (42 to 114 atoms): 49 to 245 s each on 16 vCPUs (AMD EPYC).", "r²SCAN+rVV10 single point of a slab in our DFT code (114 atoms): 431 s on 60 vCPUs (Intel Xeon).", "r²SCAN+rVV10 single point of a slab in our DFT code, 2 runs (42 to 72 atoms): 57 to 76 s each on 16 vCPUs (AMD EPYC)."]}